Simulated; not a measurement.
{"formula": "Ca3PtAl3Ge2", "space_group": "P-62m", "property": "phonon-limited electrical resistivity", "method": {"name": "Harmonic phonons and their coupling to the electrons by linear response in PBEsol, with spin–orbit coupling, and then the Boltzmann equation, whose result our own script scales to the converged plasma energy", "program": "dft", "known_error": "In our tests on 16 heavy metals it gave 0.6 to 1.3 times the measured resistivities, and typically 0.85 times."}, "notes": ["The mesh of phonons stands for a supercell 13 Å wide. The electrons' smearing of 0.4 eV, with which the phonons were calculated, can hide a weak charge-density wave. For the sums over the Fermi surface, the phonons and their coupling were interpolated onto a much denser mesh.", "The resistivity that is given without an axis is the inverse of the conductivity's mean over directions, the mean free path is a mean too, and the plasma energy a root mean square.", "In our tests on 19 superconductors, which were without spin–orbit coupling, λ in PBEsol missed the value inferred from experiment by a factor of 1.4 on average.", "It's in PBEsol since we don't run r²SCAN's linear response with spin–orbit coupling."], "caution": "Some of these results are doubtful; see the notes after them.", "structure": {"cell": {"a": 6.96, "c": 4.338}, "sites": [["Ca", "3f", 0.4254, 0, 0], ["Pt", "1a", 0, 0, 0], ["Al", "3g", 0.7699, 0, 0.5], ["Ge", "2d", "1/3", "2/3", 0.5]], "relaxed_in": "r²SCAN", "starting_structure": "a calculated one from the Open Quantum Materials Database"}, "values": {"resistivity_300K_microohm_cm": 31, "resistivity_by_axis_300K_microohm_cm": {"a": 27, "c": 40}, "resistivity_rise_300K_percent_per_K": 0.38, "resistivity_77K_microohm_cm": 3.7, "resistivity_of_8nm_wire_along_best_of_three_axes_300K_microohm_cm": 54, "current_weighted_mean_free_path_300K_nm": 10, "drude_lifetime_300K_fs": 16, "electronic_thermal_conductivity_by_wiedemann_franz_300K_W_per_m_K": 24, "plasma_energy_eV": 3.1, "plasma_energy_by_axis_eV": {"a": 3.4, "c": 2.7}, "root_mean_square_fermi_speed_1e6_m_per_s": 0.5, "states_of_both_spins_at_fermi_level_per_eV_per_atom": 0.3, "electron_phonon_coupling_lambda": 0.26, "transport_electron_phonon_coupling": 0.27, "phonon_energy_below_which_half_of_the_transport_coupling_lies_meV": 23, "phonon_energy_below_which_half_of_the_resistivity_at_77K_lies_meV": 18}, "ground_state": {"method": "r²SCAN", "program": "dft", "energy_above_hull_meV_per_atom": 6, "magnetic_order": "none"}, "notes_on_the_results": {"notes": ["The values aren't for the structure given, but for the one to which it relaxes again in PBEsol without spin–orbit coupling, where its volume is 2.0% smaller.", "In μΩ cm, the resistivity is 1207 times the transport coupling, λ_tr, over the square of the plasma energy in eV, times 0.93 for how fully 300 K excites the phonons, and times 1.01 for the rest: the current favours the states that scatter least, and the bands change within kT of the Fermi level. The rise with temperature and the value at 77 K are by Ziman's formula, which at 77 K lay 10 to 80% above the full Boltzmann equation in our tests.", "The wire is a square one along a, the best of three directions at right angles, whose walls scatter every electron diffusely. Wires in other directions may differ: in our two tests on cubic metals, they gave up to 7% more in NiAl, and about twice as much in ReO₃.", "The mean free path isn't scaled to the converged plasma energy, and its convergence with the mesh for the Fermi surface wasn't checked. With an eighth of the points on the mesh for the Fermi surface, the resistivity comes out within 1%, and the wire's differs by under 1%. The full mesh's density of states is within 3% of the converged one. The phonons' own mesh wasn't refined. At q = (0, 0, 0.5) and q = (0.5, 0, 0.5) in the reciprocal axes of the cell that is given, where a distortion would double the primitive cell, the phonons are merely interpolated, so an instability there could be missed."]}, "run_times": {"this_property": ["PBEsol single point, 2 runs (9 atoms): 9 s (96 k-points) and 21 s (588 k-points) on 4 vCPUs (Intel Xeon).", "PBEsol relaxation (9 atoms, 243 k-points, 5 steps): 20 s on 4 vCPUs (Intel Xeon).", "PBEsol+SOC DFPT electron–phonon coupling with its ground state, Boltzmann resistivity and Eliashberg equations (9 atoms, 324 k-points, 12-point q-mesh, 6,144-point fine k- and q-mesh): 19 min on 60 vCPUs (Intel Xeon).", "Together these used 19 vCPU-hours."]}}